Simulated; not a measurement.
{"series": "Wet etching by HF, with 4 further water molecules: Si(GeH₃)–GeH₃, with H or OH on the centre", "what_changes": "the number of OH groups on the centre", "about": "These values are gathered from the members' own records, and the series may have further members that aren't given here. A pair of members is compared in the methods that have both. The methods disagree on it if two put it in opposite orders, each by more than any stated margin, and it's otherwise too close to tell if one is within that margin. Signs are counted likewise. A percentage is null where the mean size is within the margin. Agreement between methods doesn't show that they're right.", "quantities": [{"quantity": "the free-energy barrier at 25 °C, in kJ/mol, as the largest rise from the separate reactants, their complex or an intermediate", "methods_and_checks": ["Each cluster is a free molecule, whose name gives the bond that breaks after a dash, or as atoms 1 and 2 of its SMILES, and one step's rate isn't a film's etch rate. The functionals' values are def2-TZVPD single points by PySCF 2.15.1, in SMD water unless another continuum is named, on B3LYP-D4's structures, which a learned potential proposed, and with B3LYP-D4's vibrations. Any CCSD(T) is Psi4 1.11's DLPNO, with MP2's correction to the basis limit and ωB97M-V's solvation. The separate reactants are the cluster alone, and the etchant with its waters, each at 1 mol/L but for water, which is pure. Every method's barrier is along the path whose top is the lowest found by ωB97M-V, though it may start from a minimum beside that path, and every method's highest free energy is on that same path, which needn't be the lowest by the other methods. These calculations missed their check against measurements. ωB97M-V's barriers are 13 kJ/mol (17%) off on average for molecules in water, and order 49 of 53 clearly different pairs rightly, but its differences are about as far off as the measured ones are large. Against films' etch rates it's 27 kJ/mol (30%) off for Si, Ge and their compounds, and 44 (54%) too low for metals' oxides. It orders only 24 of 35 clear pairs of films rightly, and wrongly makes nitride faster than silica in dilute HF, and Ge slower than Si in H₂O₂."], "members": [{"member": "SiH₂(GeH₃)–GeH₃", "note": "Associative. Its record lists a doubt.", "ωB97M-V": 92.5, "PBE0-D3(BJ)": 101.0, "r²SCAN-D4": 94.3, "LC-ωPBE-D3(BJ)": 114.3, "ωB97M-V in C-PCM": 109.5}, {"member": "Si(GeH₃)(OH)₂–GeH₃", "note": "Associative.", "ωB97M-V": 52.8, "PBE0-D3(BJ)": 54.7, "r²SCAN-D4": 44.7, "LC-ωPBE-D3(BJ)": 69.1, "ωB97M-V in C-PCM": 62.4}], "agreement": {"margin": 4.0, "all methods": {"on_each_member's_sign": {"agree": 2, "disagree": 0}, "on_each_pair's_order": {"agree": 1, "disagree": 0}}, "PBE0-D3(BJ) against ωB97M-V": {"on_each_member's_sign": {"agree": 2, "disagree": 0}, "on_each_pair's_order": {"agree": 1, "disagree": 0}, "mean_difference": 5.2, "mean_absolute_difference_as_percent_of_the_mean_size": 7.2, "mean_absolute_difference_in_changes_between_members_as_percent_of_their_mean_size": 16.6}, "r²SCAN-D4 against ωB97M-V": {"on_each_member's_sign": {"agree": 2, "disagree": 0}, "on_each_pair's_order": {"agree": 1, "disagree": 0}, "mean_difference": -3.15, "mean_absolute_difference_as_percent_of_the_mean_size": 6.8, "mean_absolute_difference_in_changes_between_members_as_percent_of_their_mean_size": 24.9}, "LC-ωPBE-D3(BJ) against ωB97M-V": {"on_each_member's_sign": {"agree": 2, "disagree": 0}, "on_each_pair's_order": {"agree": 1, "disagree": 0}, "mean_difference": 19.0, "mean_absolute_difference_as_percent_of_the_mean_size": 26.2, "mean_absolute_difference_in_changes_between_members_as_percent_of_their_mean_size": 13.9}, "ωB97M-V in C-PCM against ωB97M-V": {"on_each_member's_sign": {"agree": 2, "disagree": 0}, "on_each_pair's_order": {"agree": 1, "disagree": 0}, "mean_difference": 13.3, "mean_absolute_difference_as_percent_of_the_mean_size": 18.3, "mean_absolute_difference_in_changes_between_members_as_percent_of_their_mean_size": 18.6}}}, {"quantity": "the path's highest free energy above the separate reactants at 25 °C, in kJ/mol", "methods_and_checks": ["Each cluster is a free molecule, whose name gives the bond that breaks after a dash, or as atoms 1 and 2 of its SMILES, and one step's rate isn't a film's etch rate. The functionals' values are def2-TZVPD single points by PySCF 2.15.1, in SMD water unless another continuum is named, on B3LYP-D4's structures, which a learned potential proposed, and with B3LYP-D4's vibrations. Any CCSD(T) is Psi4 1.11's DLPNO, with MP2's correction to the basis limit and ωB97M-V's solvation. The separate reactants are the cluster alone, and the etchant with its waters, each at 1 mol/L but for water, which is pure. Every method's barrier is along the path whose top is the lowest found by ωB97M-V, though it may start from a minimum beside that path, and every method's highest free energy is on that same path, which needn't be the lowest by the other methods. These calculations missed their check against measurements. ωB97M-V's barriers are 13 kJ/mol (17%) off on average for molecules in water, and order 49 of 53 clearly different pairs rightly, but its differences are about as far off as the measured ones are large. Against films' etch rates it's 27 kJ/mol (30%) off for Si, Ge and their compounds, and 44 (54%) too low for metals' oxides. It orders only 24 of 35 clear pairs of films rightly, and wrongly makes nitride faster than silica in dilute HF, and Ge slower than Si in H₂O₂."], "members": [{"member": "SiH₂(GeH₃)–GeH₃", "ωB97M-V": 92.5, "PBE0-D3(BJ)": 101.0, "r²SCAN-D4": 94.3, "LC-ωPBE-D3(BJ)": 114.3, "ωB97M-V in C-PCM": 109.5}, {"member": "Si(GeH₃)(OH)₂–GeH₃", "ωB97M-V": 52.8, "PBE0-D3(BJ)": 54.7, "r²SCAN-D4": 44.7, "LC-ωPBE-D3(BJ)": 69.1, "ωB97M-V in C-PCM": 62.4}], "agreement": {"margin": 4.0, "all methods": {"on_each_member's_sign": {"agree": 2, "disagree": 0}, "on_each_pair's_order": {"agree": 1, "disagree": 0}}, "PBE0-D3(BJ) against ωB97M-V": {"on_each_member's_sign": {"agree": 2, "disagree": 0}, "on_each_pair's_order": {"agree": 1, "disagree": 0}, "mean_difference": 5.2, "mean_absolute_difference_as_percent_of_the_mean_size": 7.2, "mean_absolute_difference_in_changes_between_members_as_percent_of_their_mean_size": 16.6}, "r²SCAN-D4 against ωB97M-V": {"on_each_member's_sign": {"agree": 2, "disagree": 0}, "on_each_pair's_order": {"agree": 1, "disagree": 0}, "mean_difference": -3.15, "mean_absolute_difference_as_percent_of_the_mean_size": 6.8, "mean_absolute_difference_in_changes_between_members_as_percent_of_their_mean_size": 24.9}, "LC-ωPBE-D3(BJ) against ωB97M-V": {"on_each_member's_sign": {"agree": 2, "disagree": 0}, "on_each_pair's_order": {"agree": 1, "disagree": 0}, "mean_difference": 19.0, "mean_absolute_difference_as_percent_of_the_mean_size": 26.2, "mean_absolute_difference_in_changes_between_members_as_percent_of_their_mean_size": 13.9}, "ωB97M-V in C-PCM against ωB97M-V": {"on_each_member's_sign": {"agree": 2, "disagree": 0}, "on_each_pair's_order": {"agree": 1, "disagree": 0}, "mean_difference": 13.3, "mean_absolute_difference_as_percent_of_the_mean_size": 18.3, "mean_absolute_difference_in_changes_between_members_as_percent_of_their_mean_size": 18.6}}}, {"quantity": "the free energy of the whole reaction with the neutral reagent, between separate molecules with no explicit water at 25 °C, in kJ/mol", "methods_and_checks": ["Each cluster is a free molecule, whose name gives the bond that breaks after a dash, or as atoms 1 and 2 of its SMILES, and one step's rate isn't a film's etch rate. The functionals' values are def2-TZVPD single points by PySCF 2.15.1, in SMD water unless another continuum is named, on B3LYP-D4's structures, which a learned potential proposed, and with B3LYP-D4's vibrations. Any CCSD(T) is Psi4 1.11's DLPNO, with MP2's correction to the basis limit and ωB97M-V's solvation. The separate reactants are the cluster alone, and the etchant with its waters, each at 1 mol/L but for water, which is pure.", "Against eight measured equilibria, ωB97M-V's net reactions are 28 kJ/mol (109%) too favourable for the four in which HF replaces a borate's OH, and 6 (47%) off on average for the rest.", "Against the NBS tables (Wagman et al., J. Phys. Chem. Ref. Data 11, Suppl. 2, 1982), ωB97M-V in SMD hydrates a lone HF 14 kJ/mol (43%) too weakly, and a water 4 kJ/mol (16%) too strongly, which by itself makes the side with HF too high."], "members": [{"member": "SiH₂(GeH₃)–GeH₃", "ωB97M-V": -91.7, "PBE0-D3(BJ)": -72.5, "r²SCAN-D4": -87.4, "LC-ωPBE-D3(BJ)": -81.4, "CCSD(T)": -86.2, "ωB97M-V in C-PCM": -91.9}, {"member": "Si(GeH₃)(OH)₂–GeH₃", "ωB97M-V": -146.1, "PBE0-D3(BJ)": -128.3, "r²SCAN-D4": -145.7, "LC-ωPBE-D3(BJ)": -135.7, "CCSD(T)": -141.7, "ωB97M-V in C-PCM": -146.4}], "agreement": {"margin": 4.0, "all methods": {"on_each_member's_sign": {"agree": 2, "disagree": 0}, "on_each_pair's_order": {"agree": 1, "disagree": 0}}, "PBE0-D3(BJ) against ωB97M-V": {"on_each_member's_sign": {"agree": 2, "disagree": 0}, "on_each_pair's_order": {"agree": 1, "disagree": 0}, "mean_difference": 18.5, "mean_absolute_difference_as_percent_of_the_mean_size": 15.6, "mean_absolute_difference_in_changes_between_members_as_percent_of_their_mean_size": 2.6}, "r²SCAN-D4 against ωB97M-V": {"on_each_member's_sign": {"agree": 2, "disagree": 0}, "on_each_pair's_order": {"agree": 1, "disagree": 0}, "mean_difference": 2.35, "mean_absolute_difference_as_percent_of_the_mean_size": 2.0, "mean_absolute_difference_in_changes_between_members_as_percent_of_their_mean_size": 7.2}, "LC-ωPBE-D3(BJ) against ωB97M-V": {"on_each_member's_sign": {"agree": 2, "disagree": 0}, "on_each_pair's_order": {"agree": 1, "disagree": 0}, "mean_difference": 10.4, "mean_absolute_difference_as_percent_of_the_mean_size": 8.7, "mean_absolute_difference_in_changes_between_members_as_percent_of_their_mean_size": 0.2}, "CCSD(T) against ωB97M-V": {"on_each_member's_sign": {"agree": 2, "disagree": 0}, "on_each_pair's_order": {"agree": 1, "disagree": 0}, "mean_difference": 4.95, "mean_absolute_difference_as_percent_of_the_mean_size": 4.2, "mean_absolute_difference_in_changes_between_members_as_percent_of_their_mean_size": 2.0}, "ωB97M-V in C-PCM against ωB97M-V": {"on_each_member's_sign": {"agree": 2, "disagree": 0}, "on_each_pair's_order": {"agree": 1, "disagree": 0}, "mean_difference": -0.25, "mean_absolute_difference_as_percent_of_the_mean_size": 0.2, "mean_absolute_difference_in_changes_between_members_as_percent_of_their_mean_size": 0.2}}}]}